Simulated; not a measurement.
{"formula": "Ba2Zn4Ge3Bi", "space_group": "P-4m2", "property": "Bader charges", "method": {"name": "r²SCAN, with Bader's analysis of the density", "program": "our DFT code", "known_error": "In our tests on over 100 crystals, our DFT code's and VASP's mean charges of an element differed by 0.01 e in the median, and by about 0.3 e at most, in perchlorates, where our DFT code's match a calculation with all the electrons."}, "notes": ["Sites are numbered by element in the order of the structure's list, and are given only where an element's atoms differ by 0.05 e or more.", "A Bader charge is not an oxidation state: in a salt it's usually smaller, and in an alloy it also counts how the atoms share the space.", "Our own script averages the atoms' charges, and gives any maximum of the density on a bond between two like atoms of a non-metal or metalloid to those atoms.", "Electrons between the atoms, as in an electride, count as an atom's unless the density has a maximum there.", "The values leave out spin–orbit coupling."], "structure": {"cell": {"a": 4.666, "c": 10.687}, "sites": [["Ba", "2g", 0, 0.5, 0.2353], ["Zn", "1a", 0, 0, 0], ["Zn", "1b", 0.5, 0.5, 0], ["Zn", "2g", 0, 0.5, 0.6439], ["Ge", "1c", 0.5, 0.5, 0.5], ["Ge", "2g", 0, 0.5, 0.8779], ["Bi", "1d", 0, 0, 0.5]], "relaxed_in": "r²SCAN", "starting_structure": "a calculated one from the Alexandria database"}, "values": {"mean_charges_e": {"Ba": 1.26, "Zn": 0.09, "Ge": -0.81, "Bi": -0.42}, "charges_of_unlike_sites_e": {"Zn1": 0.12, "Zn2": 0.12, "Zn3": 0.05, "Ge1": -0.62, "Ge2": -0.9}, "mean_basin_volumes_Å3": {"Ba": 26.4, "Zn": 17.7, "Ge": 26.2, "Bi": 30.6}}, "ground_state": {"method": "r²SCAN", "program": "our DFT code", "energy_above_hull_meV_per_atom": 47, "magnetic_order": "none"}, "run_times": {"this_property": ["Our DFT code, r²SCAN single point with Bader charges (10 atoms, 384 k-points): 35 s on 4 vCPUs (AMD EPYC)."]}}